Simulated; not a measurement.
{"formula": "V8O15", "space_group": "P-1", "property": "magnetic ground state among collinear orders", "method": {"name": "r²SCAN+U (U = 1 eV on V)", "program": "dft", "known_error": "On oxides and halides with a U in our tests, it told rightly whether a magnet has a net moment or is an antiferromagnet in 158 of 184, missed measured ordered moments by 0.3 μB on average, and gave an order to 10 of 11 that really have none."}, "notes": ["The moments are spins alone, and a site's is that within a sphere whose radius is about 0.4 of its atom's shortest bond.", "A label such as V1 counts that element's sites, in the structure's order.", "The polarisation is averaged over about 0.1 eV."], "caution": "Some of these results are doubtful; see the notes after them.", "values": {"magnetic_order": "ferromagnetic", "kind_of_order_is_decided_in_this_method": true, "net_moment_μB_per_formula_unit": 10.0, "magnetisation_T": 0.5, "site_moments_μB": {"V1": 0.84, "V2": 0.81, "V3": 0.95, "V4": 1.29, "V5": 0.91, "V6": 1.03, "V7": 1.35, "V8": 0.88, "O2": -0.05, "O3": -0.06, "O4": -0.06, "O5": -0.06, "O6": -0.09, "O9": -0.1, "O10": -0.05, "O11": -0.06, "O12": -0.07, "O13": -0.12, "O14": -0.06, "O15": -0.09}, "spin_polarisation_at_fermi_level_percent": 100, "whole_band_gap_of_the_insulating_spin_eV": 2.73, "list_of_orders": [{"order": "parallel spins", "energy_meV_per_magnetic_atom": 0}, {"order": "spins opposed in none of the V1–V2 pairs at 2.81 Å, none of the V3–V8 pairs at 2.93 Å, all of the V5–V5 pairs at 2.96 Å, none of the V4–V5 pairs at 2.97 Å, none of the V2–V7 pairs at 2.99 Å, none of the V5–V6 pairs at 3.46 Å, none of the V1–V4 pairs at 3.48 Å and none of the V1–V7 pairs at 3.50 Å", "energy_meV_per_magnetic_atom": 6.7}, {"order": "spins opposed in none of the V1–V2 pairs at 2.81 Å, none of the V3–V8 pairs at 2.93 Å, none of the V5–V5 pairs at 2.96 Å, all of the V4–V5 pairs at 2.97 Å, none of the V2–V7 pairs at 2.99 Å, all of the V5–V6 pairs at 3.46 Å, none of the V1–V4 pairs at 3.48 Å and none of the V1–V7 pairs at 3.50 Å", "energy_meV_per_magnetic_atom": 11.2}, {"order": "spins opposed in all of the V1–V2 pairs at 2.81 Å, none of the V3–V8 pairs at 2.93 Å, none of the V5–V5 pairs at 2.96 Å, none of the V4–V5 pairs at 2.97 Å, all of the V2–V7 pairs at 2.99 Å, none of the V5–V6 pairs at 3.46 Å, none of the V1–V4 pairs at 3.48 Å and none of the V1–V7 pairs at 3.50 Å", "energy_meV_per_magnetic_atom": 13.2}]}, "structure": {"cell": {"a": 5.454, "b": 6.95, "c": 13.315, "alpha": 101.67, "beta": 97.11, "gamma": 107.45}, "sites": [["V", "2i", 0.1757, 0.1786, 0.4471], ["V", "2i", 0.1893, 0.684, 0.4534], ["V", "2i", 0.2136, 0.5129, 0.1914], ["V", "2i", 0.2178, 0.009, 0.1871], ["V", "2i", 0.2608, 0.3271, 0.9409], ["V", "2i", 0.2625, 0.8253, 0.9293], ["V", "2i", 0.3052, 0.6373, 0.6774], ["V", "2i", 0.308, 0.1538, 0.6872], ["O", "2i", 0.0051, 0.8719, 0.4193], ["O", "2i", 0.0487, 0.5079, 0.3187], ["O", "2i", 0.0732, 0.2168, 0.1559], ["O", "2i", 0.0918, 0.8321, 0.0515], ["O", "2i", 0.121, 0.5178, 0.8907], ["O", "2i", 0.1428, 0.1413, 0.7886], ["O", "2i", 0.1902, 0.8443, 0.6067], ["O", "2i", 0.2071, 0.4609, 0.5212], ["O", "2i", 0.3277, 0.1942, 0.3435], ["O", "2i", 0.3522, 0.8174, 0.2447], ["O", "2i", 0.382, 0.5095, 0.0775], ["O", "2i", 0.3994, 0.1331, 0.9742], ["O", "2i", 0.4259, 0.8255, 0.8175], ["O", "2i", 0.4575, 0.4486, 0.7182], ["O", "2i", 0.4849, 0.1989, 0.5476]], "relaxed_in": "r²SCAN+U (U = 1 eV on V)", "starting_structure": "a calculated one from the Materials Project"}, "ground_state": {"method": "r²SCAN+U", "program": "dft", "energy_above_hull_meV_per_atom": 3}, "notes_on_the_results": {"notes": ["By their coarse meshes of k-points, the list's energies can be several meV off.", "This is the lowest state found from 48 collinear starts. The list's distances and energies, per V, are from rougher runs with fewer k-points, on the structure relaxed from parallel spins. With the two compared states relaxed and with the full k-points, the best other state lies 5.4 meV per V higher. The list leaves out further states, from +13.9 up.", "The electrons with a U may settle in several states, and this is the lowest that a search found in this cell.", "It is a half-metal, with its gap in the minority spin.", "The crystal comes out as a metal with its U, which suits insulators: a U favours moments, and an order of charges or orbitals that would open a gap can be missed."]}}